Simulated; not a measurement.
{"formula": "Sr2NiMoO6", "space_group": "P2_1/c", "property": "band gap and magnetic moments under pressure", "method": {"name": "r²SCAN+U (U = 2.4 eV on Ni and 2.7 eV on Mo), from cells of slightly less and more volume with the shape and atoms relaxed, at 0 K", "program": "dft", "known_error": "In our tests of r²SCAN on nine mostly stiff crystals without moments, the gap's dE/d ln V was on average 1.0 eV from the measured one and its dE/dP 7 meV per GPa, though a soft crystal's error per GPa can be many times that, and those tests say nothing of a magnet's slopes."}, "notes": ["The remaining notes are on the crystal's structure and ground state.", "In our tests on oxides of divalent Mn or Ni, the gap in r²SCAN with a U was mostly too narrow, by up to 1.8 eV.", "r²SCAN+U can choose the wrong magnetic order, or give one to a crystal that really has none."], "caution": "Some of these results are doubtful; see the notes after them.", "structure": {"cell": {"a": 5.588, "b": 5.557, "c": 9.639, "beta": 125.39}, "sites": [["Sr", "4e", 0.2515, 0.0105, 0.7495], ["Ni", "2a", 0, 0, 0], ["Mo", "2d", 0.5, 0, 0.5], ["O", "4e", 0.2125, 0.0032, 0.2589], ["O", "4e", 0.2683, 0.7265, 0.024], ["O", "4e", 0.299, 0.2426, 0.024]], "relaxed_in": "r²SCAN+U (U = 2.4 eV on Ni and 2.7 eV on Mo)", "starting_structure": "a calculated one from the Alexandria database"}, "values": {"gap_slope_with_pressure_meV_per_GPa": -14.5, "gap_slope_with_log_volume_eV": 2.21, "least_direct_gap_slope_with_log_volume_eV": 2.21, "log_moment_slope_with_log_volume": -0.01, "hydrostatic_bulk_modulus_GPa": 153}, "ground_state": {"method": "r²SCAN+U", "program": "dft", "energy_above_hull_meV_per_atom": 0, "band_gap_eV": 2.65, "magnetic_order": "antiferromagnetic"}, "notes_on_the_results": {"notes": ["With 2% less and more volume (steps of 0.02 in ln V), and the shape and atoms relaxed, in the same magnetic order, the pressure changes by +3.21 and −2.92 GPa, which is a bulk modulus of 153 GPa. Each 1% of volume changes a by 0.29%, b by 0.36% and c by 0.33%, and the angles too.", "The r²SCAN+U gap changes by −47 meV when squeezed and by +41 meV when stretched, so dE/d ln V is 2.21 eV and dE/dP is −14.5 meV per GPa.", "The gap stays direct, so the least direct gap has nearly the same slope.", "The integral of the spin density's size, which is 0.20 μB per atom, changes by +0.03% when squeezed and by −0.03% when stretched, so d ln m/d ln V is −0.01.", "Its elastic constants didn't settle whether the structure is mechanically stable, and these results are for it with its symmetry kept."]}, "run_times": {"this_property": ["r²SCAN+U relaxation in a fixed cell, 9 runs (40 atoms, 80 k-points, spin-polarised): from 82 s (3 steps) to 7.5 min (5 steps) on 16 vCPUs, summing to 29 min.", "r²SCAN+U single point with band energies, 3 runs (40 atoms, 80 k-points, spin-polarised): from 1.7 min (bands at 34 k-points) to 3.3 min (bands at 35 k-points) on 16 vCPUs (Intel Xeon), summing to 6.8 min.", "Together these used 9.5 vCPU-hours."]}}